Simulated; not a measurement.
{"formula": "GaSn4Se6", "space_group": "Cc", "property": "relaxed structure and formation energy", "method": {"name": "r²SCAN+rVV10", "program": "dft"}, "notes": ["A learned potential took the relaxation's first steps, and DFT finished it. No distortion of lower symmetry was looked for, except any that an order of spins or orbitals brings, so the crystal may be unstable against one.", "The values with spin–orbit coupling rest on a further run, with no atom moved. All the others leave it out.", "The hull is built from a list of measured and predicted phases of these elements, in the same method. Most of those were relaxed by a learned potential and then loosely by DFT, which in a few left the potential's cell as it was.", "The states at the Fermi level are averaged over about 0.1 eV.", "A label such as Sn1 counts that element's sites, in the structure's order.", "The formation energy is relative to α-Ga, grey Sn and trigonal Se.", "Our list of phases has no other structure of this formula, so none was compared."], "structure": {"cell": {"a": 15.16, "b": 7.566, "c": 12.797, "beta": 117.72}, "sites": [["Ga", "4a", 0, 0.2002, 0], ["Sn", "4a", 0.033, 0.3531, 0.6066], ["Sn", "4a", 0.225, 0.4999, 0.9361], ["Sn", "4a", 0.2604, 0.0994, 0.2164], ["Sn", "4a", 0.4069, 0.2993, 0.7408], ["Se", "4a", 0.0361, 0.4568, 0.9129], ["Se", "4a", 0.0442, 0.0803, 0.4571], ["Se", "4a", 0.0906, 0.2393, 0.2079], ["Se", "4a", 0.2286, 0.276, 0.7799], ["Se", "4a", 0.3336, 0.1999, 0.4465], ["Se", "4a", 0.3595, 0.3701, 0.1435]], "relaxed_in": "r²SCAN+rVV10", "before_relaxation": {"source": "a calculated one from the Alexandria database", "space_group": "Cc", "cell": {"a": 15.378, "b": 7.681, "c": 13.249, "beta": 118.42}, "sites": [["Ga", "4a", 0, 0.2122, 0], ["Sn", "4a", 0.0318, 0.3334, 0.5959], ["Sn", "4a", 0.2228, 0.486, 0.927], ["Sn", "4a", 0.2631, 0.0977, 0.2277], ["Sn", "4a", 0.4105, 0.3175, 0.7349], ["Se", "4a", 0.0307, 0.4668, 0.9093], ["Se", "4a", 0.0459, 0.0644, 0.4536], ["Se", "4a", 0.0907, 0.2454, 0.206], ["Se", "4a", 0.2313, 0.2693, 0.7699], ["Se", "4a", 0.3306, 0.2061, 0.4514], ["Se", "4a", 0.3577, 0.3567, 0.1344]]}}, "values": {"formation_energy_eV_per_atom": -0.416, "energy_above_hull_meV_per_atom": 109, "cohesive_energy_eV_per_atom": 3.43, "band_gap_eV": 0.0, "states_at_fermi_level_per_eV_per_atom": 0.14, "unenhanced_sommerfeld_coefficient_mJ_per_K2_per_mol_of_atoms": 0.32, "density_g_per_cm3": 5.21, "volume_Å3_per_atom": 29.53, "magnetic_order": "none", "formation_energy_with_spin_orbit_eV_per_atom": -0.409, "band_gap_with_spin_orbit_eV": 0.0, "states_at_fermi_level_with_spin_orbit_per_eV_per_atom": 0.14, "dimensions_of_bonding": 3, "is_polar": true, "nearest_neighbours_Å": {"Ga–Se": 2.37, "Sn–Se": 2.64}, "neighbours": {"Ga": "4 Se at 2.37 to 2.43 Å [GaSe₄ tetrahedron, angles 93 to 126°]", "Sn1": "5 Se (3 at 2.82 to 2.89 and 2 at 3.30 to 3.34 Å) [1 more Se at 3.80 Å]", "Sn2": "5 Se (4 at 2.64 to 2.77 and 1 at 3.32 Å)", "Sn3": "4 Se at 2.73 to 3.05 Å [SnSe₄, with angles of 81 to 154°]", "Sn4": "6 Se at 2.73 to 3.48 Å", "Se1 and Se5": "1 Ga at 2.41 to 2.43 Å and 3 Sn (2 at 2.73 to 2.89 and 1 at 3.37 to 3.48 Å)", "Se2": "1 Ga at 2.37 Å and 2 Sn at 2.73 and 2.87 Å", "Se3": "1 Ga at 2.38 Å and 4 Sn at 2.74 to 3.32 Å", "Se4": "4 Sn at 2.64 to 3.05 Å", "Se6": "4 Sn (3 at 2.67 to 2.94 and 1 at 3.34 Å)"}, "shortest_distances_of_other_pairs_Å": {"Ga–Sn": 3.59, "Sn–Sn": 3.67}, "lowest_mixture_of_other_formulas": [{"formula": "SnSe", "space_group": "Pnma", "share_of_atoms": 0.455, "formation_energy_eV_per_atom": -0.478, "structure_is_from": "the Materials Project"}, {"formula": "Ga2Sn2Se5", "space_group": "Pna2_1", "share_of_atoms": 0.409, "formation_energy_eV_per_atom": -0.604, "structure_is_by_analogy": true}, {"formula": "SnSe2", "space_group": "P-3m1", "share_of_atoms": 0.136, "formation_energy_eV_per_atom": -0.443, "structure_is_from": "the Materials Project"}], "energy_above_that_mixture_meV_per_atom": 109}, "notes_on_the_results": {"notes": ["Through its 4 Se, Ga shares edges with 2 Sn, and corners with 8 Sn. Through its 4 to 6 Se, each Sn shares edges with 0 to 1 Ga and 1 to 4 Sn, and corners with 1 to 3 Ga and 5 to 9 Sn (Sn–Se–Sn 75 to 174°).", "No moments survive from a start with parallel spins.", "Its Fermi level lies about 0.6 eV below a gap of about 0.4 eV, with 2 holes between them for every 22 atoms."], "on_the_method": {"known_error": "On compounds with a large volume per atom in our tests, it missed measured formation enthalpies by 0.06 eV per atom and volumes by 1.7% on average. Its competing phases and elements may have used any of our builds. Put on one zero, their energies agreed within 0.13 meV per atom in nine of ten, but about one magnetic run in fifty ended in another state."}}, "run_times": {"relaxation_and_ground_state": ["The learned potential PET-MAD, first guess at the structure, which DFT may not use (22 atoms): 18 s on 4 vCPUs (AMD EPYC).", "r²SCAN+rVV10 single point, 4 runs (22 atoms): from 20 s (60 k-points, light settings) to 51 s (160 k-points) on 16 vCPUs (AMD EPYC), summing to 2.4 min.", "r²SCAN+rVV10 relaxation (22 atoms, 60 k-points, 9 steps): 79 s on 16 vCPUs (AMD EPYC).", "r²SCAN+rVV10 single point with band energies (22 atoms, 81 k-points, bands at 148 k-points): 2.0 min on 16 vCPUs (AMD EPYC).", "r²SCAN+rVV10 single point with density of states (22 atoms, 30 k-points, 240-point k-mesh for the density of states): 39 s on 16 vCPUs (AMD EPYC).", "r²SCAN+rVV10+SOC single point with density of states (22 atoms, 30 k-points, 240-point k-mesh for the density of states): 2.0 min on 16 vCPUs (AMD EPYC).", "Together these used 2.3 vCPU-hours."]}}